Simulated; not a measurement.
{"formula": "Ac3Al2VO9", "space_group": "P-3m1", "property": "effective masses", "method": {"name": "r²SCAN+U without spin–orbit coupling or phonons, as the bare bands' conductivity masses, averaged over each edge's carriers at 300 K", "program": "The DFT code and BoltzTraP2 26.3.1"}, "notes": ["A carrier's mass is the harmonic mean over directions.", "The distance to the next band is the least at one k-point, among the states within 0.1 eV of the edge.", "The masses are averaged over magnetic domains.", "The moments are held in their order, which a real crystal may have lost at 300 K. Another order, even of nearly the same energy, can halve or double a heavy mass.", "Values are capped at 50 mₑ. A heavier mass is only rough, and the interpolation's noise can make it far too light.", "These masses can depend strongly on the U, and with the same U two codes differed by a quarter in one of our tests. Real carriers in such a crystal may hop as small polarons, which are left out.", "The remaining notes are on the crystal's structure and ground state.", "In our tests on oxides, the gap in r²SCAN with a U missed measured ones by 0.5 eV on average, and was about as often too wide as too narrow.", "r²SCAN+U can choose the wrong magnetic order, or give one to a crystal that really has none."], "caution": "Some of these results are doubtful; see the notes after them.", "structure": {"cell": {"a": 5.503, "c": 6.787}, "sites": [["Al", "2d", "1/3", "2/3", 0.1623], ["Ac", "1a", 0, 0, 0], ["Ac", "2d", "1/3", "2/3", 0.6676], ["V", "1b", 0, 0, 0.5], ["O", "3e", 0.5, 0, 0], ["O", "6i", 0.1705, 0.8295, 0.3263]], "relaxed_in": "r²SCAN+U (U = 1 eV on V)", "starting_structure": "a calculated one from the Alexandria database"}, "values": {"electron_mass_mₑ": 9.4, "electron_masses_by_direction_mₑ": {"in the ab plane": 6.5, "along c": "over 50"}, "electron_density_of_states_mass_mₑ": 6.8, "effective_density_of_conduction_states_at_300_K_per_cm3": 4.5e+20, "distance_to_the_next_conduction_band_of_its_spin_eV": 1.11, "hole_mass_mₑ": 7.4, "hole_masses_by_direction_mₑ": {"in the ab plane": 6.5, "along c": 10}, "hole_density_of_states_mass_mₑ": 7.4, "effective_density_of_valence_states_at_300_K_per_cm3": 5e+20, "distance_to_the_next_valence_band_of_its_spin_eV": 0.03}, "ground_state": {"method": "r²SCAN+U", "program": "dft", "energy_above_hull_meV_per_atom": 3, "magnetic_order": "antiferromagnetic"}, "notes_on_the_results": {"notes": ["Electrons: 6.47 mₑ in the ab plane and 96 along c, with a harmonic mean of 9.38. Their density-of-states mass, with all bands and valleys, is 6.85 mₑ. At the edge's own wavevector, the next band of its spin lies 1.17 eV higher. Among the states within 0.1 eV of the edge, that vertical distance falls to about 1.11 eV.", "The gap of these bands, 1.38 eV, is well under HSE06's, 2.90, but HSE06 can overstate the gaps of such compounds, so either may be the nearer.", "The magnetic cell is twice as large as the crystal's primitive cell. That folds the bands, so the next band can be the same one, brought from another wavevector."], "on_the_method": {"known_error": "We have no test on magnets or on bands as narrow as its electrons' and holes', whose masses depend strongly on the functional and the U, and whose real carriers often hop as small polarons."}}, "run_times": {"this_property": ["r²SCAN+U single point with band energies, 5 runs (30 atoms, 144 k-points, spin-polarised): from 59 s (bands at 50 k-points) to 7.2 min (bands at 290 k-points) on 16 vCPUs, summing to 17 min.", "BoltzTraP2, band interpolation and Boltzmann transport (30 atoms, 6 bands, 333 irreducible k-points): 5 s on 4 vCPUs (Intel Xeon).", "Together these used 4.5 vCPU-hours."]}}